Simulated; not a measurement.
{"film": "amorphous In–Zn oxide (In:Zn = 1:1)", "defect": "an oxygen vacancy", "series": "Oxygen vacancies in amorphous In–Zn oxide (In:Zn = 1:1), from site to site", "method": "Plane-wave PAW DFT in our DFT code, at the one k-point (¼, ¼, ¼) and at the film's own fixed lattice. r²SCAN found the structures, with the middle of a smooth cutoff at 330 eV in the searches and then at 540 eV. HSE06, DD-PBE0 and HISS are single points at those structures, at 510 eV. DD-PBE0 has 1/ε∞ = 0.248 of exact exchange, by the film's calculated ε∞, and HISS is a double range-separated hybrid. An even number of electrons was relaxed without spin, and then tested for a lower magnetic state in r²SCAN, but in the hybrids only at saddles with a narrow gap. \"HSE06, relaxed\" is no single point, but has each structure converged again in HSE06. At each charge DFT relaxed starting structures about the site, and for a full shell that stayed there a learned potential proposed more. The lowest form at the site was taken, which needn't be the lowest in the cell. Where hops were searched, it then settled, step by step, into any lower minimum that it reaches with its electrons kept, either over less than 0.2 eV or, if that minimum is no hop away, by a way no higher than its lowest hop. Values are for the settled form unless they say otherwise. A vacancy lies at that O site of the perfect film which is left over when all O are matched to those by the least movement, so it can move while trapped electrons stay on some of the same metals. An ionised one often settles at another site, and its main level then includes that move. Annealing, which wasn't done, would let an ionised one find lower sites and the glass close up further about it, and so raise its levels. A formation energy has the Fermi level at the conduction edge, counts O from ½O₂ and H from ½H₂ at rest, and has Kumagai and Oba's correction for a charge's images. A level (q/q′) is the Fermi level at which those charges tie. Levels are counted from the same method's conduction edge in the perfect cell, with its atoms at rest, so a negative one is in the gap and a positive one in the band. That edge is at Γ, from a 2×2×2 mesh. Electrons that spread over more than a quarter of the atoms are the band's, and give no value. Atoms' shares and charges, lengths and harmonic wavenumbers are r²SCAN's. A free energy adds the ideal gas and three modes for each atom that comes or goes, and no other change in the film's vibrations or edges. To see whether the glass itself had relaxed, each full shell's form was undone, with any missing O put back in the best of up to 25 holes. A form one hop away wasn't, and may include such a gain. It's the end of one of the lowest few hops, and others may end lower. In, Ga and Zn count as bonded to O within 2.65, 2.35 and 2.5 Å, and to H within 2.45, 2.2 and 2.25. A bond to O is broken or made if it passes that by 0.15 Å on both sides. Coordinates are in Å from the O, the vacant site, the H or the middle of two H.", "film's_making": "The film is modelled by 7 cubic, periodic and stoichiometric cells of 162 atoms, with no surface and no hydrogen of their own. A learned potential cooled each from a melt, at 10 K/ps from 1,900 to 700 K, at no pressure. 5 more of this film's cells were dropped for beginning to crystallise. r²SCAN relaxed the cells to zero pressure, though a cube keeps a shear stress of about 1 GPa, and aged them: it put a vacancy (neutral, and +2) or a proton at each O, or a hydride beside each metal atom, relaxed, undid that and relaxed again, and kept any form that was over 0.04 eV lower with no O–O or metal–metal bond. A wider search can still find lower ones. A sputtered or ALD film isn't made so, and its structure may differ.", "known_errors": "At 34 sites r²SCAN's search was repeated with twice the effort and another seed. Of their 60 forms, 49 kept their energy within 0.05 eV. Seven came out lower, by up to 0.4 eV (about 30% of r²SCAN's gap), and four higher, by up to 0.75. Forms in five compositions were relaxed again in cells eight times as large, in r²SCAN at the lower cutoff and with no new search. Some bare vacancies then gave their electrons to the band, and fell by 0.4 to 1.5 eV (30% of r²SCAN's gap or more), so the small cell can hold forms that a film wouldn't. They were all three neutral ones whose filled level lay within 0.3 eV of the conduction edge, three of 13 from there to 0.7, and seven of nine at +1 within 0.6, but none of 13 deeper forms. With electrons kept at the defect, 39 levels moved by 0.05 eV (root mean square; 4% of that gap), and 81 formation energies by 0.06, but 20 others, in which more than five atoms move over 0.5 Å, by 0.18 (15%). At the same structures, 16 r²SCAN levels differed in VASP by 0.04 eV, and 40 formation energies by 0.07 (root mean squares; 3 and 5% of the gap). From each method's conduction edge, 29 levels lay on average 0.57 eV higher in r²SCAN than in the RPA with G₀W₀'s edge, and 0.40 higher in HSE06 (19 and 14% of G₀W₀'s gap). DD-PBE0's and HISS's differed from the RPA's by 2 and 5% of it (root mean squares), though their gaps are 17% wider. Where the ionised vacancy barely stays at its site, how far it settles depends on the search. ", "lab_check": "We found no measured thermodynamic level or formation energy of this defect in an amorphous film, so those and their trends with composition are unchecked. In crystalline ZnO, each method makes the vacancy deep, with no stable +1 charge, as is observed. Its filled level's depth there was 32% (1.0 eV) less than its absorption peak's energy in HSE06, which misses our bar of 0.8 eV, and 9 to 11% less in DD-PBE0 and HISS. With no bar set, 53 neutral vacancies' filled levels in amorphous InGaZnO₄ were compared with the mean optical depths of states in two sorts of transistor, which were put down to vacancies only by comparison with DFT. On average HSE06's were 17 and 31% too shallow, DD-PBE0's 36 and 13% too deep, and HISS's within 15%. HSE06's gap of amorphous InGaZnO₄ is 21% under measured ones, and DD-PBE0's and HISS's are 8 to 9% over.", "cell": {"atoms": "In36 Zn36 O90", "side_Å": 12.79, "film's_density_g/cm³": 6.32}, "site": "cell 5, site 105 (InZn2), an O that was chosen at random, apart from its cell's others", "that_O_in_the_perfect_film": {"its_metals_(and_how_many_O_each_has)": "Zn at 1.87 Å (4 O), Zn at 1.95 Å (4 O), In at 2.03 Å (5 O)", "Bader_charge_e": -1.24, "electron's_potential_energy_over_the_mean_at_O_eV": 0.32, "atoms_within_3.5_Å_xyz": "O 0.00 0.00 0.00; Zn -1.40 -0.45 -1.16; Zn 0.64 1.81 0.36; In -0.37 -0.97 1.75; O 0.93 1.15 2.26; O -1.70 1.19 -2.09; O 1.98 -2.30 -0.83; O -3.23 -0.50 -0.10; O -0.73 3.25 0.00; Zn 3.18 -0.96 -0.34; O -1.93 -2.14 -1.84; O 0.84 -2.57 2.18; Zn -2.37 2.46 -0.76"}, "cell's_gap_eV": {"r²SCAN": 0.99, "HSE06": 2.07, "DD-PBE0": 2.74, "HISS": 2.95, "HSE06, relaxed": 2.12}, "calculated_static_permittivity_in_the_correction": 14.6, "charges": [{"charge": "+2", "starting_structures": "26, of which 1 went to another place or bonding", "film's_change": {"furthest_move": "O by 1.16 Å", "move_over_0.5_Å": "6 O", "bonds_broken": "1 In–O and 2 Zn–O", "bonds_made": "1 In–O and 2 Zn–O"}, "atoms_within_3.5_Å_xyz": "Zn 0.50 1.93 0.05; O -0.81 1.19 -1.39; O 0.58 0.87 1.79; Zn -1.49 -0.54 -1.39; In -0.49 -1.03 1.85; O -1.45 -2.38 -1.11; O 1.91 -2.22 -0.83; O -3.13 -0.50 -0.02; Zn 3.23 -0.96 -0.41; O 0.82 -2.57 2.14", "formation_energy_eV": {"r²SCAN": 2.43, "HSE06": 2.7, "DD-PBE0": 3.31, "HISS": 3.9, "HSE06, relaxed": 2.76}, "of_which_the_images'_correction_in_r²SCAN_eV": 0.35, "a_lower_form_one_hop_away": {"hop": "the vacancy moves", "barrier_in_r²SCAN_eV": 0.37, "formation_energy_eV": {"r²SCAN": 2.22, "HSE06": 2.35, "DD-PBE0": 2.95, "HISS": 3.35, "HSE06, relaxed": 2.43}}}, {"charge": "+1", "starting_structures": "5, of which 3 gave electrons to the conduction band", "trapped_electrons": {"of_the_highest_filled_level": "In with 4 O has 21% (and gains 0.41 e), Zn with 3 O has 16% (and gains 0.24 e)", "closest_of_those_metals": "In–Zn at 2.80 Å, against 3.12 in the perfect film"}, "film's_change": {"furthest_move": "Zn by 0.40 Å"}, "trapped_electrons'_Kohn–Sham_level_eV": {"r²SCAN": -0.66, "HSE06": -1.34, "DD-PBE0": -2.0, "HISS": -2.03, "HSE06, relaxed": -1.28}, "formation_energy_eV": {"r²SCAN": 2.92, "HSE06": 3.0, "DD-PBE0": 3.31, "HISS": 3.73, "HSE06, relaxed": 3.03}, "of_which_the_images'_correction_in_r²SCAN_eV": 0.11}, {"charge": "0", "starting_structures": "28, of which 2 gave electrons to the conduction band", "trapped_electrons": {"of_the_highest_filled_level": "In with 4 O has 20% (and gains 0.66 e), Zn with 3 O has 18% (and gains 0.40 e)", "closest_of_those_metals": "In–Zn at 2.55 Å, against 3.12 in the perfect film"}, "film's_change": {"furthest_move": "Zn by 0.37 Å"}, "atoms_within_3.5_Å_xyz": "Zn -1.35 -0.46 -0.83; In -0.46 -0.94 1.51; Zn 0.78 2.13 0.49; O 0.92 1.12 2.10; O -1.58 1.08 -1.97; O 1.93 -2.26 -0.83; O -0.73 3.27 -0.01; O -1.91 -2.09 -1.80; O -3.31 -0.52 -0.09; Zn 3.22 -0.99 -0.35; O 0.76 -2.53 2.17; Zn -2.35 2.42 -0.75", "trapped_electrons'_Kohn–Sham_level_eV": {"r²SCAN": -0.37, "HSE06": -0.95, "DD-PBE0": -1.59, "HISS": -1.46}, "formation_energy_eV": {"r²SCAN": 2.72, "HSE06": 2.53, "DD-PBE0": 2.53, "HISS": 2.86}}], "level_(+2/0)_from_the_conduction_edge_eV": {"r²SCAN": 0.15, "HSE06": -0.09, "DD-PBE0": -0.39, "HISS": -0.52}, "that_level_with_the_lower_forms_one_hop_away_eV": {"r²SCAN": 0.25, "HSE06": 0.09, "DD-PBE0": -0.21, "HISS": -0.25}, "stable_charge_at_the_conduction_edge,_before_any_hop": {"r²SCAN": "+2", "HSE06": "0", "DD-PBE0": "0", "HISS": "0"}, "those_methods_agree_on_it": false, "levels_with_every_charge_at_the_chosen_site_eV": {"(+2/+1)": {"r²SCAN": 0.48, "HSE06": 0.3, "DD-PBE0": 0.0, "HISS": -0.17, "HSE06, relaxed": 0.26}, "(+1/0)": {"r²SCAN": -0.19, "HSE06": -0.47, "DD-PBE0": -0.77, "HISS": -0.87}}, "correlation_energy_U_there,_the_second_electron's_level_less_the_first's_eV": {"r²SCAN": -0.68, "HSE06": -0.77, "DD-PBE0": -0.77, "HISS": -0.7}, "notes": ["At charge 0, relaxing in HSE06 led to another structure, with a move of 0.6 Å, so that has no value.", "In HSE06, the other charge is the stable one after that hop."], "note_on_the_runs": "A run of rough relaxations has up to four, with the time of all and the steps of the longest.", "run_times": ["rough r²SCAN relaxations of a search, in our DFT code, 34 runs (161 to 162 atoms): 44 to 640 s each on 8 vCPUs (AMD EPYC, Intel Xeon).", "relaxations with a learned potential, and not DFT, 2 runs (161 atoms): 7 to 10 s each on one shared H100.", "r²SCAN relaxation and single point, in our DFT code, 3 runs (161 atoms): 222 to 500 s each on 8 vCPUs (AMD EPYC, Intel Xeon).", "single points in HSE06, DD-PBE0, HISS, with the search for lower states, in our DFT code, 4 runs (161 to 162 atoms): 36 to 115 s each on one H200.", "HSE06 relaxation and single point, in our DFT code, 4 runs (161 to 162 atoms): 20 to 49 s each on one H200.", "rough r²SCAN relaxations of a search, in our DFT code, 2 runs (161 atoms): 207 to 469 s each on 4 vCPUs (AMD EPYC, Intel Xeon).", "the molecule O₂ in each method, in our DFT code (2 atoms): 44 s on one H200.", "r²SCAN force constants by finite differences, in our DFT code (162 atoms): 239 s on 8 vCPUs (AMD EPYC).", "r²SCAN relaxation and single point, in our DFT code (162 atoms): 14 s on one H200.", "single points in r²SCAN, HSE06, DD-PBE0, HISS, with the search for lower states, in our DFT code (162 atoms): 119 s on one H200.", "single points in HSE06, with the search for lower states, in our DFT code (162 atoms): 34 s on one H200."]}